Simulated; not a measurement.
{"title": "W dissolved in ε-TaN", "series": ["Guests in ε-TaN, between the sites", "Guests in ε-TaN, on the Ta site", "W in conducting nitrides, between the sites", "W in conducting nitrides, on a metal's site"], "method": "Plane-wave PAW DFT in our DFT code, in a neutral periodic cell of the ideal crystal, of fixed size, at 0 K, with no zero-point energy or spin–orbit coupling. The learned potentials PET-MAD-S 1.6 and PET-OMat-S 1.0 proposed starting structures, and give none of the values. r²SCAN relaxed them with quicker settings: a 2×2×2 k-mesh, a smearing of 0.2 eV, coarser grids, larger cores for a host's late metals, and plane waves that fade out around 390 eV. r²SCAN's energies are single points at those structures, on a 5×4×4 mesh (interpolated from a coarser one) with that cutoff at 510 eV and a search for lower electronic and magnetic states, and are extrapolated from a smearing of 0.1 eV to none. PBEsol, RPBE and optB86b-vdW gave single points on the coarse mesh, with spin only where r²SCAN has moments and with those structures stretched to each one's own lattice, and take r²SCAN's correction for the mesh. Tantalum has 13 valence electrons.", "definitions": "A solution energy is that of putting one guest atom in the crystal, and is positive where that costs energy. The guest comes from body-centred cubic W. A removed host atom goes to a reservoir at either of two limits. Each is where the host meets that pure element (body-centred cubic Ta; N₂ gas) or, if that comes first, where the other element's vacancies cost nothing. Each method has its own limits, which are named as in r²SCAN. These are outer bounds, which ignore antisites, the host's other compounds and any that the guest would form. A relaxation volume is by how much the defect would swell the crystal at a fixed shape (which the bulk modulus also assumes), from the cell's pressure. The strain energy is roughly what that swelling would take off the solution energy, and hasn't been taken off. A route's highest saddle includes the making of any vacancy, and so is its activation energy in equilibrium, along its easiest direction. Routes and sites that aren't listed aren't compared, and may be lower.", "known_errors": "These solution energies haven't been checked against measurements. Interstitials' barriers in compounds haven't been checked against measurements. In compounds, activation energies were on average 51% off the measured ones, and 9 of 10 were too high. That misses our mark for the values. In tests, a final mesh 1.6 times as dense moved 9 solution energies by 0.03 eV on average (0.9% of their size, and 0.06 eV at most). Cells of twice the size moved 15 solution energies by 0.05 eV on average (1.4% of their size, and 0.19 eV at most). VASP in our DFT code's place moved 9 solution energies by 0.01 eV on average (0.3% of their size, and 0.03 eV at most).", "doubts": ["Some of these results are doubtful; see the notes after them."], "host": {"name": "ε-TaN", "structure": "the hexagonal ε phase", "space_group": "P-62m (189)", "r²SCAN lattice constants, Å": [5.201, 5.201, 2.909], "r²SCAN bulk modulus, GPa": 324, "supercell": "270 sites, at least 14.55 Å from their images", "formation energy, eV per atom": {"r²SCAN": -1.35, "PBEsol": -1.34, "RPBE": -0.98, "optB86b-vdW": -1.34}, "r²SCAN mean Bader charges, e": {"Ta": 1.72, "N": -1.72}, "r²SCAN chemical potentials, in eV from the pure elements'": {"Ta-rich": {"Ta": 0.0, "N": -2.7}, "N-rich": {"Ta": -2.7, "N": 0.0}}}, "sites": {"on the Ta site": {"solution energy, eV": {"against pure Ta": {"r²SCAN": 2.0, "PBEsol": 1.84, "RPBE": 1.81, "optB86b-vdW": 1.83}, "Ta-rich": {"r²SCAN": 2.0, "PBEsol": 1.84, "RPBE": 1.81, "optB86b-vdW": 1.83}, "N-rich": {"r²SCAN": -0.7, "PBEsol": -0.85, "RPBE": -0.15, "optB86b-vdW": -0.85}}, "agreement": "r²SCAN, PBEsol, RPBE and optB86b-vdW put its value against pure Ta from 1.81 to 2.00 eV, a spread of 9% of r²SCAN's value.", "in r²SCAN": {"guest's nearest atoms' distances, Å": {"N": [2.01, 2.01, 2.01]}, "guest's Bader charge, e": 0.79, "guest's Bader volume, Å³": 16.8, "guest's moment, μB": 0.0, "relaxation volume, Å³": -1.0, "those distances in the perfect crystal, Å": {"N": [2.04, 2.04, 2.04]}, "guest's distance from the site, Å": 0.0, "largest move of a host atom, Å": 0.03, "strain energy of the fixed cell, eV": 0.0, "atoms around the guest (x y z from it, Å)": "N 2.01 0.00 0.00; N -1.01 -1.74 0.00; N -1.01 1.74 0.00; Ta 0.00 0.00 -2.90; Ta 0.00 0.00 2.90; N 1.58 2.74 0.00; N 1.58 -2.74 0.00; N -3.17 0.00 0.00; Ta -2.60 -1.50 -1.45; Ta 2.60 1.50 -1.45; Ta -2.60 1.50 -1.45; Ta 2.60 -1.50 -1.45; Ta -2.60 -1.50 1.45; Ta -2.60 1.50 1.45; Ta 2.60 1.50 1.45; Ta 2.60 -1.50 1.45; Ta 0.00 3.01 -1.45; Ta 0.00 -3.01 -1.45; Ta 0.00 3.01 1.45; Ta 0.00 -3.01 1.45", "each Wyckoff site's energy over the lowest, with the quicker settings, eV": [["1a", 0.0], ["2d", 0.73]]}}, "added, as an interstitial": {"solution energy, eV": {"r²SCAN": 10.5, "PBEsol": 10.2, "RPBE": 9.81, "optB86b-vdW": 9.97}, "agreement": "r²SCAN, PBEsol, RPBE and optB86b-vdW put it from 9.81 to 10.50 eV, a spread of 7% of r²SCAN's value.", "in r²SCAN": {"form": "The guest lies off the sites, 0.84 Å from the nearest. Empty or shared sites: N (0.8 Å from the guest), Ta (1.6 Å from the guest). An atom of N (2.2 Å from the guest) lies off the sites, 2.03 Å from an atom of Ta. An atom of Ta (2.3 Å from the guest) lies off the sites, 2.0 Å from an atom of N.", "guest's nearest atoms' distances, Å": {"N": [2.15, 2.26], "Ta": [2.35, 2.37, 2.45, 2.76, 2.77]}, "guest's Bader charge, e": -0.18, "guest's Bader volume, Å³": 16.6, "guest's moment, μB": 0.0, "relaxation volume, Å³": 22.4, "atoms around the guest (x y z from it, Å)": "N -0.34 -1.11 1.81; N -0.17 0.54 -2.18; Ta 1.22 -1.86 0.76; Ta -2.19 0.27 -0.87; Ta 1.00 2.06 -0.87; Ta -1.83 0.30 2.04; Ta 0.87 -1.27 -2.30; N -2.51 -1.28 0.61; Ta 0.88 1.83 2.06; N 2.49 1.57 0.65; N -0.24 -3.29 0.57; Ta -1.78 -2.72 -0.84; N -2.92 1.53 0.64; N 0.32 3.36 0.63; N 3.13 -1.28 0.63", "strain energy of the fixed cell, eV": 0.17}}}, "compared": {"Ta-rich": {"lowest of these sites": {"r²SCAN": "Ta site", "PBEsol": "Ta site", "RPBE": "Ta site", "optB86b-vdW": "Ta site"}, "each route's highest saddle over the guest on its lowest site, eV": {"as an interstitial": {"r²SCAN": 10.69, "PBEsol": 10.49, "RPBE": 10.11, "optB86b-vdW": 10.25}, "by Ta vacancies": {"r²SCAN": 6.73, "PBEsol": 7.03, "RPBE": 5.96, "optB86b-vdW": 6.75}}, "lowest of these routes": {"r²SCAN": "by Ta vacancies", "PBEsol": "by Ta vacancies", "RPBE": "by Ta vacancies", "optB86b-vdW": "by Ta vacancies"}}, "N-rich": {"lowest of these sites": {"r²SCAN": "Ta site", "PBEsol": "Ta site", "RPBE": "Ta site", "optB86b-vdW": "Ta site"}, "each route's highest saddle over the guest on its lowest site, or in a pair with a vacancy where that lies lower, eV": {"as an interstitial": {"r²SCAN": 13.77, "PBEsol": 13.33, "RPBE": 12.29, "optB86b-vdW": 13.2}, "by Ta vacancies": {"r²SCAN": 4.41, "PBEsol": 4.5, "RPBE": 4.21, "optB86b-vdW": 4.35}}, "such a pair's depth under the lowest site, with its vacancy paid for and with no clusters, eV": {"on Ta sites": {"r²SCAN": 0.38, "PBEsol": 0.16, "RPBE": 0.21, "optB86b-vdW": 0.27}}, "lowest of these routes": {"r²SCAN": "by Ta vacancies", "PBEsol": "by Ta vacancies", "RPBE": "by Ta vacancies", "optB86b-vdW": "by Ta vacancies"}}}, "notes_on_the_results": {"doubts": ["The route as an interstitial has doubts, which its own record lists.", "The route by Ta vacancies has doubts, which its own record lists."]}, "run_times": ["r²SCAN relaxation of the perfect supercell, in our DFT code (270 atoms): 568 s on 16 vCPUs (AMD EPYC).", "r²SCAN single points at the full cutoff, on the fine mesh with a search for lower electronic states, and on the coarse mesh, in our DFT code, 2 runs (270 atoms): 63 to 90 s each on one H200.", "single points in PBEsol, RPBE, optB86b-vdW, in our DFT code, 2 runs (270 atoms): 1,193 to 1,552 s each on 8 vCPUs (AMD EPYC).", "relaxations of a reference crystal or molecule in each functional, in our DFT code, 8 runs (1 to 6 atoms): 5 to 84 s each on 8 vCPUs (AMD EPYC, Intel Xeon).", "a search for single sites' forms with the learned potential PET-OMat-S 1.0, which only proposes structures (270 atoms): 406 s on 4 vCPUs (AMD EPYC).", "r²SCAN relaxations of one site, in our DFT code (270 atoms): 1,576 s on 16 vCPUs (AMD EPYC).", "a search for forms and paths with the learned potential PET-OMat-S 1.0, which only proposes structures (271 atoms): 5,145 s on 8 vCPUs (AMD EPYC).", "a stretch of the search for the lowest path, which is many r²SCAN relaxations and elastic bands, in our DFT code, 17 runs (271 atoms): 132 to 10,697 s each on 16 vCPUs (AMD EPYC, Intel Xeon).", "r²SCAN single points at the full cutoff, on the fine mesh with a search for lower electronic states, and on the coarse mesh, in our DFT code, 7 runs (271 atoms): 84 to 190 s each on one H100.", "single points in PBEsol, RPBE, optB86b-vdW, in our DFT code (271 atoms): 190 s on one H100.", "single points in HSE06, in our DFT code (271 atoms): 228 s on one H100."]}